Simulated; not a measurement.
{"fragment": "SiH3CH3", "formula": "SiCH6", "covered_by": "Co*, 6 in the cell, or 5.4 a nm²", "face": "CoSi₂(111)", "about": "Part of a network of reactions for the thermal atomic layer deposition of CoSi2 on itself. The slab was cut from the crystal at rev-vdW-DF2's lattice (a = 5.349 Å), and is 10.7 Å thick, with its lowest 50% of atoms held and Si outermost. In rev-vdW-DF2 it had the lowest surface energy of 18 endings of 9 low-index faces that aren't polar, each in its smallest cell, at chemical potentials midway between those of the film's equilibria with its two neighbouring solids. In rev-vdW-DF2's tests of this slab with Cl, CO and an adatom, a finer k-mesh than the energies' moved an energy of adsorption by up to 0.02 eV (1.6%), a wider cell (where the site was the same) by 0.01 eV (1.2%), and more held layers by 0.09 eV (7.5%), where the percentages are of those energies' mean size.", "method": "Plane-wave PAW DFT in our DFT code. rev-vdW-DF2 made the structures and vibrations, from starts that learned potentials proposed, and r²SCAN+rVV10, optB88-vdW and RPBE are single points on those structures. optB88-vdW is close kin to rev-vdW-DF2, so their agreement shows little. RPBE has no dispersion, so it binds large fragments too weakly, to the slab and to each other. A star marks what is adsorbed. Energies are electronic, with no zero-point energy unless they say so. PET-MAD ran with D3 dispersion. The slab is Co36Si72, with its lowest 54 atoms held, in a cell of 1.12 nm² by 27.5 Å, with a dipole correction. Its k-mesh is 2×2 shifted for structures and 3×3 shifted for energies, which are extrapolated from a Gaussian smearing of 0.2 eV. Each energy had a search for lower electronic states. rev-vdW-DF2's also tested for a magnet, and the other methods have spin only where it found one. But r²SCAN+rVV10, which favours magnets, was tried with spin on this layer in any case. In a bond or a structure the slab's atoms are marked (s) and the layer's (l), and z is from the slab's highest atom under the layer alone. Atoms count as bonded within 1.22 times the sum of their covalent radii plus 0.1 Å, and hollows of different stacking aren't told apart. Wavenumbers are with the slab held still, so by the reduced mass the stretch of a bond to one of its atoms is too low, by up to about half where that atom is much the lighter. The layer is held still too, so the stretch of a heavy atom's bond to one of its light atoms can be several times too low. The layer serves as the surface. Its atoms stay near their places in the lowest arrangement found in which all touch the slab, and none of the slab's moves by over about 1.8 Å. Each energy is taken against that layer alone. Whatever the equation names is added to the whole layer. Whether such a layer would form, or last at a process's temperature, isn't tested here.", "the_layer_alone_in_rev-vdW-DF2": {"copies_by_their_bonds": {"Co to 3 Co and 4 Si": 6}}, "known_errors": ["Against 9 binding energies of H, O and small molecules on Ru, Rh and Ir, derived from measurements, the mean absolute error was 0.33 eV (29% of the mean size) in rev-vdW-DF2, 0.49 (43%) in r²SCAN+rVV10, 0.33 (29%) in optB88-vdW and 0.29 (25%) in RPBE. In rev-vdW-DF2, all of them were too strong. RPBE's error is mostly that of NH₃ and two alkanes, which it binds too weakly or not at all. In rev-vdW-DF2, 7 differences between them of over 0.2 eV (0.61 on average) were 25% off, and 100% had the right sign. So rev-vdW-DF2 missed our pass mark (0.2 eV and 25%, with differences under 50% off and 85% right in sign). Trends between faces are barely tested. No measured case had a halogen, a precursor or a large ligand, or was on Mo or a compound.", "That check is of clean faces. Among spectators only two values were checked, water's binding among O on Ru and CO's barrier to burning among O on Rh (with 0.44 of a layer, against the measured 0.5), and the mean absolute error was 0.18 eV (20% of the mean size) in rev-vdW-DF2, 0.33 (37%) in r²SCAN+rVV10, 0.18 (21%) in optB88-vdW and 0.27 (30%) in RPBE. These are too few for a pass.", "A lower arrangement may exist. A fragment that is no step's reactant has seldom had such a start.", "Of 161 random states and tops on covered faces, a search twice as long from another seed found one lower by over 0.1 eV for 29 (18%), by 1.12 eV at most, and only a higher one for 25. It found one for 1 of the 2 that had none.", "In 14 random cases with no spin in the narrower cells, VASP's r²SCAN+rVV10 gave the saddles' heights over their two ends within 0.008 eV of this program's on average (1.0% of their mean size), and 0.04 eV at worst."], "search": "The learned potential PET-MAD relaxed 40 starts, and then 16 changes to the lowest. The starts brought the free molecule down onto the layer, and as that could bond its centre to the surface, 24 more were docked. Another learned potential relaxed the lowest again, with more starts. DFT relaxed 5 of the proposed structures.", "reaction": "SiH3CH3(g) → SiH3CH3*", "its_energy_eV": {"covered": {"rev-vdW-DF2": -1.82, "r²SCAN+rVV10": -1.73, "optB88-vdW": -1.75, "RPBE": -0.98, "range": "0.84 eV, 54% of their mean size (0.09 eV without RPBE)", "signs": "agree"}, "clean": {"rev-vdW-DF2": -0.28, "r²SCAN+rVV10": -0.28, "optB88-vdW": -0.35, "RPBE": 0.14}}, "rise_from_the_clean_face_eV": {"rev-vdW-DF2": -1.54, "r²SCAN+rVV10": -1.46, "optB88-vdW": -1.41, "RPBE": -1.12, "range": "0.42 eV, 30% of their mean size (0.13 eV without RPBE)", "signs": "agree"}, "in_rev-vdW-DF2": {"bonded": "Si to 2 Co and 1 Si; H to 1 Co (×2)", "bonded_on_the_clean_face": "no bond to the slab", "bonds_to_the_slab_Å": {"Si5–Co(l)": [2.35, 2.35], "Si5–Si(s)": [2.84], "H6–Co(l)": [1.53], "H7–Co(l)": [1.53]}, "own_bonds_Å": {"C1–H2": 1.12, "C1–H3": 1.1, "C1–H4": 1.1, "C1–Si5": 1.9, "Si5–H6": 1.86, "Si5–H7": 1.86, "Si5–H8": 1.5}, "bader_charge_e": -0.04, "bader_charges_e": {"C1": -0.67, "H2": -0.05, "H3": 0.03, "H4": 0.03, "Si5": 1.93, "H6": -0.32, "H7": -0.33, "H8": -0.65}, "work_function_eV": {"the_layer_alone": 4.79, "with_it": 4.7}, "wavenumbers_cm-1": "64 77 120 173 201 267 319 395 502 627 676 713 741 796 824 1247 1318 1385 1807 1814 2102 2707 2966 3024", "structure_Å": "C1 0.00 0.00 2.95; H2 0.00 -0.90 2.28; H3 -0.90 -0.10 3.58; H4 0.90 -0.11 3.58; Si5 0.00 1.67 2.06; H6 -1.85 1.85 1.94; H7 1.84 1.86 1.95; H8 0.00 2.72 3.12; Si(s) 0.00 3.16 -0.37; Co(l) -1.67 1.90 0.42; Co(l) 1.67 1.90 0.42"}, "notes": ["SiH3CH3* is bound differently on the clean face (no bond to the slab), so the two faces' values are of unlike states."], "doubts": ["Some of these results are doubtful; see the notes after them."], "notes_on_the_results": {"doubts": ["SiH3CH3* has a moment in r²SCAN+rVV10 that differs from rev-vdW-DF2's by over 2 μB, so that energy may include the slab's own magnetism.", "In rev-vdW-DF2 4 of 5 starts of SiH3CH3* didn't stay as they were. The lowest of those became SiH2CH3* + H*, 0.57 eV below the given state, which may be short-lived.", "On PET-MAD 26 of 40 starts of SiH3CH3* broke up, so it may split as it lands. Its state is only the lowest that stayed whole.", "The layer alone has a moment in r²SCAN+rVV10 that differs from rev-vdW-DF2's by over 2 μB, so that energy may include the slab's own magnetism."]}, "run_times": ["a search for a fragment's layers with the learned potential PET-MAD (134 atoms): 1,951 s on 16 vCPUs (AMD EPYC).", "anneals by molecular dynamics, and relaxations with a learned potential, and not DFT (114 atoms): 98 s on one shared H100.", "relaxations with a learned potential, and not DFT, 2 runs (114 to 122 atoms): 1 to 13 s each on one shared H100.", "rev-vdW-DF2 relaxation of a slab in our DFT code, 10 runs (114 to 122 atoms): 62 to 1,608 s each on 16 vCPUs (AMD EPYC, Intel Xeon).", "rev-vdW-DF2 single point on a slab in our DFT code, with a search for lower electronic states, 3 runs (114 to 122 atoms): 68 to 843 s each on 16 vCPUs (AMD EPYC, Intel Xeon).", "a search for a fragment's poses with the learned potential PET-MAD (122 atoms): 743 s on 16 vCPUs (Intel Xeon).", "r²SCAN+rVV10 single point on a slab in our DFT code, with a search for lower electronic states, 2 runs (114 to 122 atoms): 173 to 363 s each on 16 vCPUs (AMD EPYC, Intel Xeon).", "optB88-vdW single point on a slab in our DFT code, with a search for lower electronic states, 2 runs (114 to 122 atoms): 65 to 67 s each on 16 vCPUs (AMD EPYC).", "RPBE single point on a slab in our DFT code, with a search for lower electronic states, 2 runs (114 to 122 atoms): 55 to 109 s each on 16 vCPUs (AMD EPYC, Intel Xeon).", "r²SCAN+rVV10 single point on a slab in our DFT code, with a search for lower electronic states, 2 runs (114 to 122 atoms): 503 to 1,005 s each on 32 vCPUs (Intel Xeon).", "rev-vdW-DF2 force constants of an adsorbate by finite differences in our DFT code, 2 runs (122 atoms): 441 to 898 s each on 16 vCPUs (AMD EPYC, Intel Xeon)."]}